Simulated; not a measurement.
{"formula": "Bi12GeO20", "space_group": "I23", "property": "the electronic and static permittivities, Born charges and optical vibrations at Γ", "method": {"name": "the dielectric response, starting from the crystal as relaxed in PBE", "program": "our DFT code", "run_in": "PBE", "as_run": ["Our DFT code calculated the response to a field and the vibrations at Γ by perturbation theory in PBE, for the relaxed crystal."], "by_quantity": ["birefringence: PBE, of the electrons alone, at long wavelengths; in size", "refractive index: PBE, of the electrons alone, at long wavelengths"], "in_general": "Perturbation theory gives the electronic permittivity and, except in most magnets, the Born charges. Where it can't take the ground state's functional, another stands in. Harmonic vibrations give the ions' part. Against measurements, r²SCAN's electronic permittivity was typically 5% off (HSE06's 2%), at worst 31% high or 66% low, and the top frequency 3%. Across 120 crystals, r²SCAN's static permittivity was typically 4% off below 20, and 21% above. Our DFT code gives the electrons' response and force constants. A repeat uses VASP. Our own scripts take slopes where runs give only forces or Berry phases, impose symmetry and sum rules, find the modes, and apply Gonze and Lee's formulas."}, "notes": ["Our DFT code calculated the response to a field and the vibrations at Γ by perturbation theory in PBE, for the relaxed crystal."], "values": {"electronic_permittivity": 6.17, "static_permittivity": 41.2, "refractive_index": 2.484, "birefringence": 0, "lowest_optical_vibration_at_Γ_in_cm⁻¹": 41, "highest_vibration_at_Γ_without_the_longitudinal_shift_in_cm⁻¹": 658, "highest_vibration_at_Γ_with_the_longitudinal_shift_in_cm⁻¹": 658}, "structure": {"cell": {"a": 10.333}, "sites": [["Bi", "24f", 0.017, 0.1774, 0.6818], ["Ge", "2a", 0, 0, 0], ["O", "8c", 0.1005, 0.1005, 0.1005], ["O", "8c", 0.3044, 0.3044, 0.3044], ["O", "24f", 0.0112, 0.3677, 0.2531]], "relaxed_in": "PBE", "starting_structure": "a measured one from the Crystallography Open Database"}, "notes_on_the_results": {"notes": ["Electronic permittivity ε∞, with the ions held: 6.17. Well below the gap and above the vibrations, the mean gives a refractive index of 2.484.", "Born charges in e, as means over directions: Bi +4.22 (principal values +3.24, +4.33 and +5.08), Ge +3.23, O1 −2.63, O2 −2.82 (principal values −3.62, −3.62 and −1.22), O3 −2.67 (principal values −3.99, −2.56 and −1.46).", "Static permittivity, with the ions free and the cell held: 41.2. Of the 35.0 that the ions add to the mean, 8.94 comes from the vibration at 92 cm⁻¹ (kinetic energy 76% Bi and 18% O), 5.25 from that at 41 cm⁻¹ (94% Bi) and 3.54 from that at 97 cm⁻¹ (66% Bi, 24% O and 10% Ge). The polar vibrations' mean frequency, weighted by what each adds and taken over inverse squares, is 70 cm⁻¹.", "Optical vibrations at Γ, without the longitudinal shift, run from 41 to 658 cm⁻¹, and number 96. The lowest one's kinetic energy is 94% Bi, and the highest one's 100% O. With the field that a long polar wave brings, the polar vibrations reach 640 cm⁻¹ at most, so the highest frequency is still the 658 of one that isn't polar."]}, "run_times": {"this_calculation": ["Our DFT code, PBE DFPT Γ-point phonons, permittivity and Born charges with their ground state (33 atoms, 3×3×3 k-mesh, 4×4×4 k-mesh for the field's response in a reduced basis): 5.4 min on 16 vCPUs (AMD EPYC)."]}}